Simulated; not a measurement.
{"formula": "NaTlRuBr6", "space_group": "C2", "property": "magnetic ground state among collinear orders", "method": {"name": "r²SCAN+rVV10", "program": "dft", "known_error": "On insulators without a U in our tests, it told rightly whether a magnet has a net moment or is an antiferromagnet in 124 of 135, missed measured ordered moments by 0.4 μB on average, and gave an order to 9 of 22 that really have none. Its competing phases and elements may have used any of our builds. Put on one zero, their energies agreed within 0.13 meV per atom in nine of ten, but about one magnetic run in fifty ended in another state."}, "notes": ["The moments are spins alone, and a site's is that within a sphere whose radius is about 0.4 of its atom's shortest bond. That holds only a third to three quarters of a 4d or 5d ion's spin.", "A label such as Br2 counts that element's sites, in the structure's order.", "The values with spin–orbit coupling rest on a further run, with no atom moved and the spins started along c. All the others leave it out.", "Without a U, the gap in r²SCAN+rVV10 of a compound with moments on an open d shell can be several times too narrow.", "The magnetic orders were compared without spin–orbit coupling, which is strong on Ru, and can change which is lowest."], "caution": "Some of these results are doubtful; see the notes after them.", "values": {"magnetic_order": "antiferromagnetic", "kind_of_order_is_decided_in_this_method": true, "net_moment_μB_per_formula_unit": 0.0, "site_moments_μB": {"Ru": [1.35, -1.35], "Br2": [0.04, -0.04], "Br1": [0.04, -0.04]}, "with_spin_orbit": {"sizes_of_spin_moments_μB": {"Ru": 1.33}}, "without_it_on_the_same_k_points": {"sizes_of_spin_moments_μB": {"Ru": 1.35}}, "list_of_orders_from_another_structure_or_filling": [{"order": "spins opposed in half of the Ru–Ru pairs at 6.57 Å and 2/3 at 7.08 Å", "energy_meV_per_magnetic_atom": -14.5}, {"order": "the ground state's order (spins opposed in all of the Ru–Ru pairs at 6.57 Å and 2/3 at 7.08 Å)", "energy_meV_per_magnetic_atom": -12.6}, {"order": "spins opposed in none of the Ru–Ru pairs at 6.57 Å and 2/3 at 7.08 Å", "energy_meV_per_magnetic_atom": -11.6}, {"order": "parallel spins", "energy_meV_per_magnetic_atom": 0}]}, "structure": {"cell": {"a": 7.409, "b": 11.651, "c": 6.584, "beta": 92.05}, "sites": [["Na", "2a", 0, 0, 0], ["Tl", "2b", 0, 0.3077, 0.5], ["Ru", "2a", 0, 0.6463, 0], ["Br", "4c", 0.1443, 0.7997, 0.2124], ["Br", "4c", 0.1626, 0.4998, 0.2128], ["Br", "4c", 0.2455, 0.1387, 0.2406]], "relaxed_in": "r²SCAN+rVV10", "starting_structure": "a calculated one from the Alexandria database"}, "ground_state": {"method": "r²SCAN+rVV10", "program": "dft", "energy_above_hull_meV_per_atom": 71}, "notes_on_the_results": {"notes": ["By their coarse meshes of k-points, the list's energies can be several meV off.", "The runs in the list of orders had another structure, spin state or filling of the orbitals than the ground state, so their energies don't measure the coupling of its spins.", "The crystal's relaxation began in space group P312 with 9 atoms in the primitive cell, and didn't keep that symmetry.", "Spins are opposed in all of the Ru–Ru pairs at 6.58 Å and in all at 6.90 Å. With its spins parallel, the net moment is 2.00 μB per formula unit, which counts the spin outside the spheres too.", "This is the lowest state found from six collinear starts. The list's distances and energies, per Ru, are from rougher runs with fewer k-points, on the structure to which parallel spins first relaxed. With the two compared states relaxed and with the full k-points, this state lies 8.8 meV per Ru below parallel spins. The order that is lowest in the list ends 8.5 meV per Ru above this one. The list leaves out further states, from +60 up.", "Parallel spins gain 23 meV per Ru by a distortion that changes the crystal's symmetry, to which an opposed order led, and the comparison allows for that."]}}